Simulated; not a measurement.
{"formula": "La3Ag4Si4", "space_group": "Immm", "property": "optical response and colour of a metal", "method": {"name": "r²SCAN", "program": "dft", "known_error": "In our tests on 21 metals, its reflectance near 633 nm missed the measured one by 4 percentage points in the median, but by 19 to 28 in copper, TiN and AuAl₂, and in an earlier test by 38 in VN."}, "notes": ["The spectrum is that of independent particles, without local fields or spin–orbit coupling. The free electrons' damping isn't calculated, but taken as 0.1 eV. The transitions between bands are smeared by 0.1 eV, and their lifetimes, which would smooth peaks and dips, are left out.", "A reflectance is a flat surface's at normal incidence, and the colour is that of its mirror reflection in daylight. They and ε are means over polarisations. The film is free-standing and has that mean ε, and the sunlight is AM1.5G. The sphere is far smaller than the wavelength, and a value for a range is a mean over photon energy. The dip is the lowest clear local minimum from 390 to 750 nm, and its place is only rough.", "r²SCAN puts the filled d bands of Ag too high, so any transitions from them begin too low, in a true metal by some tenths of an eV. r²SCAN misplaces the f levels of La, so the transitions from or to them are unreliable.", "The lowest plasmon is taken as the first energy at which ε₁ rises through zero with an ε₂ under 2, or under 5 if that zero is sharp. The strongest peak of energy loss can lie far higher. Over 8 eV ε₁ often grazes zero, so the plasmon can be many eV wide, and another zero could have counted. Its energy hasn't been tested against measurement."], "structure": {"cell": {"a": 4.323, "b": 4.347, "c": 25.728}, "sites": [["La", "2a", 0, 0, 0], ["La", "4j", 0.5, 0, 0.3507], ["Ag", "4i", 0, 0, 0.2501], ["Ag", "4j", 0.5, 0, 0.0948], ["Si", "4i", 0, 0, 0.4537], ["Si", "4j", 0.5, 0, 0.1916]], "relaxed_in": "r²SCAN", "starting_structure": "a calculated one, made by putting other elements into a structure from the Materials Project or the Crystallography Open Database and relaxing it with the learned potential PET-OMat"}, "values": {"unscreened_plasma_energy_of_free_electrons_eV": 2.84, "least_unscreened_plasma_energy_over_polarisations_eV": 2.17, "polarisation_of_plasmon_and_onset": "along b", "lowest_plasmon_eV": 12.92, "interband_onset_eV": null, "reflectance_percent": {"450 nm": 44, "550 nm": 45, "633 nm": 46, "650 nm": 45}, "permittivity_at_633_nm": {"ε1": 5.3, "ε2": 16}, "dip_in_reflectance": {"wavelength_nm": 740, "reflectance_percent": 42}, "interband_ε2": {"0.5 eV": 42, "0.75 eV": 37, "1 eV": 24, "1.25 eV": 20, "1.5 eV": 14, "2 eV": 16, "3 eV": 11, "5 eV": 8.2}, "colour_CIELAB": {"L*": 73, "a*": 1, "b*": 2, "C*": 2}, "sunlight_absorbed_by_an_opaque_piece_percent": 51, "daylight_through_a_10_nm_film_percent": 30, "width_of_hyperbolic_range_eV": 0.0, "absorption_of_a_small_sphere_in_water_um2_per_um3": {"400 to 700 nm": 16, "700 to 1350 nm": 7.2}, "mean_interband_ε2_from_800_to_2500_nm": 26}, "ground_state": {"method": "r²SCAN", "program": "dft", "energy_above_hull_meV_per_atom": 29, "magnetic_order": "none"}, "notes_on_the_results": {"notes": ["The free electrons' plasma energy is 2.84 eV (3.1 along a, 3.2 along b and 2.2 along c). The plasmon is given for light polarised along b, where the crystal conducts best. That polarisation's ε₁ first rises through zero at 1.08 eV, but with an ε₂ of 18 that is too damped to count as a plasmon. The lowest zero that is sharp, or has little loss, is the plasmon at 12.92 eV.", "For light polarised along b, the ε₂ of the transitions between bands is already over 1 at 0.3 eV, the lowest energy that is looked at, so no onset is given. A clear window, in which it stays under 1 just above the plasmon, is looked for only where the plasmon lies under 5 eV.", "At 633 nm, depending on the polarisation, it reflects 42% along a, 46% along b and 50% along c, a contrast of 8 points.", "The absorption of a small sphere of it in water has no strong, clear peak between 0.5 and 5 eV, but rises to 56 μm² per μm³ by 5 eV. The sphere's plasmon needs ε₁ near −3.5 and a small ε₂.", "From 2.46 eV to 3.57 eV, ε₁ is negative for one polarisation and positive for another, and that is the widest of several such stretches. But to count as hyperbolic it has to be larger in size than ε₂ in both, and no such range is 0.05 eV wide. Within that stretch it comes nearest at 3.16 eV, where ε is 3.0 + 11i along a, 2.0 + 10i along b and −1.4 + 10i along c."]}, "run_times": {"this_property": ["r²SCAN single point with independent-particle optics (11 atoms, 240 k-points, 169 bands, k·p interpolation between the k-points): 2.9 min on 4 vCPUs (AMD EPYC)."]}}